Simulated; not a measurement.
{"material": "amorphous SiO₂/largely crystalline HfO₂ with an oxide layer of 75% C and 25% Lu", "family": "dipole layers between amorphous silica and largely crystalline hafnia", "design": {"dopant": "Lu", "codopant": "C", "share": 75}, "added_cations_1e14_per_cm2": {"C": 5.44, "Lu": 1.81}, "method": "Learned potentials made this structure. NEP89 quenched the two films, and PET-MAD relaxed them, and then, with every mass set to 25 u, melted the middle of the stack at 5000 K, held it at 3200 K for 4.5 ps, cooled it to 1400 K in 9 ps and then to 100 K, and relaxed it. r²SCAN at 500 eV (PAW, Γ point, dipole correction) then relaxed it for up to 12 steps, towards 0.12 eV/Å. Atoms tagged 0 stayed where the potentials put them, and those tagged 2 moved as one body. The undoped stacks' and crystalline oxides' values were calculated beforehand in the DFT code, with the same PAW files. A threshold shift is the vacuum step of a blank, which is the same stack with a layer of HfO₂, less this stack's. In trials with C alone, no chain of bonds joined the silica to the hafnia in 12 of 16 cells. The shift of such a cell is that of two separate faces with the oxide between them, and not of a bonded gate stack. About half of the carbon was free CO₂.", "check_against_measurements": "This method missed its check: for six elements, differences between mean shifts were 0.32 V off, where 0.25 was allowed and predicting no change gives 0.44. That supports a large change's direction, and not its size. The other quantities are unchecked. No measured shift was compared for C. No measured shift was compared for Lu.", "limits": "There is no silicon channel, gate metal or fixed charge, and the layer was put at the interface by hand. The potentials have no explicit long-range electrostatics. PET-MAD's energies favour large dipoles more than r²SCAN's do, so it probably exaggerates differences between layers. The slab's free faces can set its gap. The melt's height is fixed by an assumed volume for each oxide, which the added thickness mostly repeats.", "note": "This is one small glass. Its step scatters from glass to glass by 0.6 to 1.2 V, depending on the layer, so only the mean of many is a prediction. A state's shares are as the DFT code divides it among the atoms, and another division would give other shares.", "zero_of_the_shifts": "The blank only adds HfO₂ to HfO₂, which should shift nothing, yet its vacuum step lies 0.26 ± 0.05 V from that of the stack with no layer, for an unknown cause. So the zero of these shifts is unsure by about that much, and those from the blank were mostly more negative than the measured ones.", "threshold_shift_of_all_cells_V": {"mean": -0.466, "standard_error": 0.112, "cells": 119, "mean_from_the_stack_with_no_layer": -0.196}, "r2SCAN": {"vacuum_step_hafnia_less_silica_eV": -0.548, "slab_gap_eV": 4.38, "highest_filled_state_shares": {"O": 0.95, "Si": 0.0, "Hf": 0.04, "C": 0.0, "Lu": 0.0}, "lowest_empty_state_shares": {"O": 0.64, "Si": 0.12, "Hf": 0.08, "C": 0.11, "Lu": 0.06}, "threshold_shift_V": -1.041, "largest_force_left_eV_per_angstrom": 1.586, "dopants": {"C": {"effective_coordination_number": 2.31, "oxygen_bond_angstrom": 1.207, "share_of_its_oxygens_on_Si": 0.0, "share_of_its_oxygens_on_Hf": 0.36}, "Lu": {"effective_coordination_number": 5.4, "oxygen_bond_angstrom": 2.199, "share_of_its_oxygens_on_Si": 0.18, "share_of_its_oxygens_on_Hf": 0.64}}, "Si_O_Si_bridges": 47, "oxygens_on_one_Si": 2, "O_O_bonds": 0}, "structure_from_the_learned_potentials": {"cell_angstrom": [10.5, 10.5, 30.0], "elements": "O Si O O Si O O O O O O O Si Si O O Si Si O O Si O O O O O O Si Si O Si Si O Si Si Si O Si O O O Si Si O O O O O Si Si O O Si Si O O O O O O Si O O O O Si O O O O Si O O O O Hf O O Hf O O O O O O O Hf O O O O O O Hf O O O O Hf O O O Hf Hf O O Hf Hf O O O O O O O O Hf O Hf O Hf Hf O Hf O Hf O Hf O Hf Hf O Hf O O Hf O Hf Hf O O Hf O Hf O O O C C O O O O O O O Lu O C Lu C O O C O O C", "tags": "11101010001001110000010010011111101100010101111100010010000101001011001012222211221111222121212211221211112221111112122212222121211121212221121111111111111111111111111", "positions_angstrom": [[1.988, 5.395, 9.912], [2.024, 8.036, 11.903], [10.288, 1.684, 10.919], [10.174, 3.996, 5.186], [6.035, 1.577, 11.698], [6.128, 1.006, 5.663], [5.655, 1.586, 10.123], [4.032, 7.667, 8.287], [0.287, 7.834, 7.501], [8.171, 8.088, 7.851], [5.349, 0.221, 12.321], [9.475, 1.37, 5.577], [5.433, 10.312, 6.558], [2.979, 4.179, 9.45], [9.841, 8.393, 9.818], [8.955, 10.052, 11.535], [9.619, 8.668, 8.251], [2.504, 10.096, 6.819], [2.319, 4.42, 5.564], [2.261, 8.677, 6.017], [0.765, 8.012, 5.957], [6.917, 7.246, 9.85], [1.303, 0.606, 6.446], [10.314, 9.224, 5.346], [8.339, 7.571, 12.019], [5.412, 8.695, 6.24], [7.575, 3.194, 5.487], [1.281, 5.427, 11.396], [4.69, 9.308, 11.836], [4.208, 4.299, 10.531], [6.803, 7.068, 11.426], [8.791, 1.036, 10.923], [10.156, 3.948, 9.726], [4.936, 7.294, 6.983], [5.078, 4.462, 11.897], [0.681, 2.985, 10.534], [6.409, 2.52, 7.79], [6.594, 1.3, 8.851], [6.242, 6.45, 7.43], [2.062, 2.804, 9.655], [8.523, 5.543, 8.409], [9.563, 8.583, 11.376], [10.264, 0.127, 6.23], [8.102, 1.082, 9.444], [1.203, 3.832, 11.846], [3.24, 8.94, 12.533], [6.326, 5.523, 11.584], [5.752, 8.092, 12.11], [9.132, 2.937, 5.894], [0.816, 5.0, 5.818], [6.099, 10.469, 8.041], [2.199, 8.117, 10.291], [6.217, 2.586, 6.165], [9.75, 4.507, 8.283], [2.168, 6.468, 12.322], [9.269, 3.171, 7.498], [0.504, 5.069, 7.416], [4.152, 6.164, 6.106], [0.719, 6.55, 5.253], [4.443, 9.39, 10.24], [3.755, 4.588, 6.337], [4.534, 4.985, 13.321], [2.544, 9.824, 8.411], [3.454, 4.271, 7.901], [0.452, 8.483, 12.255], [7.463, 6.754, 8.423], [5.521, 2.951, 12.327], [7.653, 1.652, 11.908], [3.888, 0.28, 6.417], [4.923, 3.544, 5.838], [3.313, 8.718, 9.288], [9.679, 10.195, 7.693], [1.345, 7.354, 20.373], [2.768, 2.484, 22.794], [0.043, 2.476, 22.989], [4.173, 7.726, 23.284], [2.801, 0.727, 24.745], [8.052, 0.728, 24.746], [5.988, 5.396, 14.642], [7.978, 2.01, 16.305], [0.036, 5.972, 22.993], [8.046, 4.227, 24.76], [1.593, 4.125, 20.305], [6.303, 9.535, 19.225], [8.993, 9.447, 19.118], [3.949, 0.657, 21.162], [9.419, 4.223, 23.285], [2.796, 4.224, 24.755], [0.362, 0.721, 24.804], [3.893, 5.795, 19.202], [2.76, 5.97, 22.797], [7.142, 3.509, 18.708], [8.01, 5.97, 22.799], [7.809, 5.987, 20.734], [8.019, 2.486, 22.799], [0.043, 9.471, 22.986], [3.763, 9.582, 19.123], [3.997, 4.191, 21.214], [1.51, 2.475, 24.377], [8.049, 7.724, 24.75], [9.198, 7.753, 21.107], [5.608, 7.73, 24.814], [2.583, 5.82, 20.692], [5.269, 4.283, 19.532], [9.187, 0.646, 21.178], [9.143, 4.293, 21.188], [4.172, 4.227, 23.284], [6.761, 2.478, 24.381], [5.289, 9.475, 22.993], [4.176, 2.498, 19.206], [8.949, 6.126, 19.043], [5.669, 10.464, 15.132], [6.425, 5.947, 18.984], [6.664, 7.685, 20.92], [6.593, 4.276, 21.009], [0.358, 7.724, 24.809], [2.687, 2.556, 20.706], [5.612, 0.727, 24.807], [9.424, 7.722, 23.282], [5.605, 4.227, 24.813], [7.676, 9.466, 20.68], [4.178, 0.729, 23.281], [2.797, 7.723, 24.752], [6.756, 5.976, 24.385], [5.294, 2.479, 22.992], [8.076, 2.713, 20.505], [5.286, 5.978, 22.998], [2.473, 9.375, 20.57], [2.767, 9.474, 22.796], [10.22, 7.762, 19.257], [7.716, 5.166, 17.594], [10.208, 2.14, 14.033], [1.509, 9.471, 24.377], [5.632, 7.317, 15.102], [8.019, 9.474, 22.797], [10.269, 0.548, 19.541], [0.355, 4.222, 24.811], [9.429, 0.723, 23.279], [6.759, 9.475, 24.379], [3.772, 7.758, 21.129], [9.495, 5.376, 16.501], [1.505, 5.971, 24.381], [1.003, 9.428, 19.111], [5.096, 0.613, 19.501], [5.296, 7.981, 17.172], [7.707, 9.644, 14.394], [0.152, 7.147, 17.291], [6.054, 7.47, 16.345], [0.032, 1.14, 14.523], [7.725, 5.306, 13.876], [10.284, 5.94, 11.562], [6.724, 1.074, 20.587], [1.483, 0.941, 20.535], [7.248, 7.017, 16.592], [6.125, 1.3, 17.491], [9.392, 2.186, 19.023], [9.458, 6.196, 13.44], [0.348, 0.138, 15.014], [10.254, 6.416, 16.327], [5.119, 7.738, 19.353], [6.679, 10.046, 14.751], [2.846, 2.16, 15.059], [6.261, 4.489, 16.325], [3.082, 3.092, 15.706], [3.318, 4.018, 16.364], [0.109, 6.706, 15.132], [7.067, 1.708, 16.94]]}, "structure_after_r2SCAN": {"cell_angstrom": [10.5, 10.5, 30.0], "elements": "O Si O O Si O O O O O O O Si Si O O Si Si O O Si O O O O O O Si Si O Si Si O Si Si Si O Si O O O Si Si O O O O O Si Si O O Si Si O O O O O O Si O O O O Si O O O O Si O O O O Hf O O Hf O O O O O O O Hf O O O O O O Hf O O O O Hf O O O Hf Hf O O Hf Hf O O O O O O O O Hf O Hf O Hf Hf O Hf O Hf O Hf O Hf Hf O Hf O O Hf O Hf Hf O O Hf O Hf O O O C C O O O O O O O Lu O C Lu C O O C O O C", "tags": "11101010001001110000010010011111101100010101111100010010000101001011001012222211221111222121212211221211112221111112122212222121211121212221121111111111111111111111111", "positions_angstrom": [[1.921, 5.418, 10.013], [2.041, 8.074, 11.911], [10.272, 1.734, 10.905], [10.174, 3.996, 5.186], [6.012, 1.609, 11.705], [6.128, 1.006, 5.663], [5.655, 1.587, 10.122], [4.032, 7.667, 8.287], [0.287, 7.834, 7.501], [8.171, 8.088, 7.851], [5.372, 0.226, 12.321], [9.475, 1.37, 5.577], [5.433, 10.312, 6.558], [2.963, 4.25, 9.486], [9.86, 8.385, 9.812], [8.97, 10.1, 11.497], [9.619, 8.668, 8.251], [2.504, 10.096, 6.819], [2.319, 4.42, 5.564], [2.261, 8.677, 6.017], [0.765, 8.012, 5.957], [6.919, 7.24, 9.854], [1.303, 0.606, 6.446], [10.314, 9.224, 5.346], [8.342, 7.641, 11.964], [5.412, 8.695, 6.24], [7.575, 3.194, 5.487], [1.236, 5.441, 11.542], [4.71, 9.315, 11.843], [4.207, 4.402, 10.548], [6.834, 7.048, 11.446], [8.779, 1.084, 10.911], [10.139, 4.003, 9.75], [4.936, 7.294, 6.983], [5.108, 4.523, 11.933], [0.678, 3.034, 10.553], [6.409, 2.52, 7.79], [6.594, 1.3, 8.851], [6.242, 6.45, 7.43], [2.049, 2.863, 9.657], [8.523, 5.543, 8.409], [9.572, 8.626, 11.365], [10.264, 0.127, 6.23], [8.104, 1.106, 9.427], [1.211, 3.824, 11.884], [3.25, 8.989, 12.528], [6.411, 5.482, 11.548], [5.739, 8.063, 12.104], [9.132, 2.937, 5.894], [0.816, 5.0, 5.818], [6.099, 10.469, 8.041], [2.228, 8.118, 10.301], [6.217, 2.586, 6.165], [9.75, 4.507, 8.283], [2.187, 6.521, 12.362], [9.269, 3.171, 7.498], [0.504, 5.069, 7.416], [4.152, 6.164, 6.106], [0.719, 6.55, 5.253], [4.465, 9.39, 10.241], [3.755, 4.588, 6.337], [4.526, 5.159, 13.293], [2.544, 9.824, 8.411], [3.454, 4.271, 7.901], [0.477, 8.561, 12.223], [7.463, 6.754, 8.423], [5.453, 2.973, 12.326], [7.637, 1.701, 11.893], [3.888, 0.28, 6.417], [4.923, 3.544, 5.838], [3.328, 8.728, 9.297], [9.679, 10.195, 7.693], [0.246, 8.097, 20.807], [1.68, 3.292, 23.22], [-1.046, 3.283, 23.414], [3.084, 8.533, 23.71], [1.712, 1.535, 25.171], [6.964, 1.535, 25.171], [5.542, 6.015, 14.843], [6.684, 2.331, 16.543], [-1.052, 6.78, 23.419], [6.958, 5.034, 25.186], [0.546, 4.93, 20.723], [5.241, 10.336, 19.577], [7.924, 10.225, 19.539], [2.871, 1.43, 21.56], [8.331, 5.03, 23.71], [1.708, 5.032, 25.18], [-0.727, 1.528, 25.23], [2.83, 6.579, 19.593], [1.671, 6.778, 23.223], [6.025, 4.197, 19.096], [6.921, 6.778, 23.224], [6.749, 6.769, 21.152], [6.931, 3.294, 23.224], [-1.046, 10.278, 23.411], [2.685, 10.381, 19.494], [2.936, 5.0, 21.633], [0.422, 3.283, 24.802], [6.961, 8.531, 25.175], [8.109, 8.546, 21.519], [4.519, 8.538, 25.24], [1.533, 6.625, 21.117], [4.192, 5.065, 19.95], [8.101, 1.458, 21.585], [8.055, 5.079, 21.591], [3.084, 5.034, 23.71], [5.673, 3.286, 24.807], [4.2, 10.283, 23.418], [3.106, 3.297, 19.62], [7.89, 6.875, 19.452], [6.594, 10.22, 15.142], [5.366, 6.66, 19.253], [5.574, 8.453, 21.244], [5.53, 5.08, 21.406], [-0.731, 8.531, 25.235], [1.608, 3.367, 21.135], [4.524, 1.534, 25.232], [8.336, 8.529, 23.707], [4.517, 5.034, 25.239], [6.587, 10.252, 21.074], [3.09, 1.536, 23.706], [1.709, 8.531, 25.177], [5.668, 6.783, 24.81], [4.205, 3.287, 23.417], [7.002, 3.481, 20.936], [4.197, 6.786, 23.424], [1.441, 10.184, 20.986], [1.678, 10.282, 23.222], [9.153, 8.543, 19.701], [6.75, 5.801, 18.017], [9.4, 3.985, 14.536], [0.42, 10.278, 24.802], [4.539, 7.802, 15.299], [6.93, 10.281, 23.223], [9.195, 1.349, 19.965], [-0.734, 5.03, 25.236], [8.341, 1.53, 23.705], [5.671, 10.283, 24.804], [2.713, 8.563, 21.507], [8.598, 6.077, 16.971], [0.417, 6.778, 24.806], [-0.064, 10.2, 19.584], [4.014, 1.404, 19.898], [4.286, 8.586, 17.385], [8.526, 9.144, 14.416], [-0.895, 7.99, 17.688], [4.962, 8.009, 16.528], [-0.812, 3.08, 15.226], [7.298, 6.116, 14.062], [10.26, 5.927, 11.913], [5.634, 1.847, 20.998], [0.408, 1.762, 20.945], [6.168, 7.503, 16.729], [4.685, 1.924, 17.646], [8.339, 2.989, 19.441], [9.257, 6.47, 13.751], [-0.529, 2.18, 15.906], [9.405, 7.066, 16.803], [4.07, 8.504, 19.648], [7.558, 9.679, 14.791], [2.199, 3.369, 14.751], [5.734, 4.946, 16.396], [2.407, 4.388, 15.278], [2.586, 5.407, 15.817], [-0.478, 7.13, 15.634], [5.707, 2.159, 17.12]]}, "run_times": ["melt and quench of 2 cells with the learned potential PET-MAD, 64 runs (167 atoms): 2,391 to 5,762 s each on 4 vCPUs (AMD EPYC, Intel Xeon).", "r²SCAN relaxation, 122 runs (167 atoms): 195 to 1,183 s each on 16 vCPUs (AMD EPYC, Intel Xeon).", "HSE06 single point, 4 runs (167 atoms): 502 to 599 s each on 16 vCPUs (AMD EPYC).", "r²SCAN relaxation (167 atoms): 534 s on 16 vCPUs (AMD EPYC)."]}